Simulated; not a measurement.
{"formula": "Cr23C6", "space_group": "P1", "property": "relaxed structure and ground state", "method": {"name": "HSEsol", "program": "dft", "in_general": "The crystal is relaxed with density functional theory in a plane-wave PAW code, using HSEsol, a hybrid of PBEsol with a quarter of exact exchange at short range, with spin. DFT starts from a learned potential's guess (PET-MAD or PET-OMat) where that lies near the starting structure, and from the starting structure too where the guess goes far. A few collinear magnetic orders are tried wherever a moment survives, and the relaxation keeps the starting symmetry unless such an order lowers it. All this is at 0 K, for perfectly ordered crystals, without zero-point energy, spin–orbit coupling, a Hubbard U or long-range dispersion forces. Here r²SCAN relaxes each crystal first and searches its magnetic orders. HSEsol then relaxes it again on a coarser k-mesh, and its energy is corrected to the usual mesh by the change that r²SCAN shows between the two. In HSE06, where we tested it, that leaves an error of about 2 meV per atom in an insulator, and up to 20 in a metal. Where both functionals give a crystal no moments and a gap of over 0.15 eV, and r²SCAN shows that the coarser mesh displaces its structure, that is corrected in the same way.", "caveats": ["HSEsol keeps HSE06's screening length, which HSE06's authors chose partly by its agreement with 13 solids' measured band gaps."]}, "notes": ["HSEsol began from r²SCAN's result, and ran on a coarser k-mesh. Its energy is corrected to the usual mesh by the change that r²SCAN shows between the two, which in a metal leaves it uncertain by 5 to 20 meV per atom."], "caution": "Some of these results are doubtful; see the notes after them.", "values": {"volume_Å3_per_atom": 11.52, "density_g_per_cm3": 6.3, "formation_energy_eV_per_atom": 0.157, "band_gap_eV": 0.0, "magnetic_order": "ferrimagnetic", "net_spin_moment_μB_per_formula_unit": 4.07, "largest_atomic_spin_moment_μB": 3.5}, "structure": {"cell": {"a": 7.765, "b": 7.782, "c": 7.786, "alpha": 90.13, "beta": 119.78, "gamma": 119.88}, "sites": [["Cr", "1a", 0, 0, 0], ["Cr", "1a", 0.0004, 0.6487, 0.654], ["Cr", "1a", 0.2242, 0.4907, 0.6068], ["Cr", "1a", 0.2265, 0.2641, 0.8428], ["Cr", "1a", 0.2332, 0.0401, 0.6127], ["Cr", "1a", 0.2329, 0.2681, 0.3771], ["Cr", "1a", 0.3336, 0.9808, 0.3378], ["Cr", "1a", 0.3414, 0.6525, 0.9893], ["Cr", "1a", 0.342, 0.6479, 0.3418], ["Cr", "1a", 0.3438, 0.9929, 0.9997], ["Cr", "1a", 0.4971, 0.9001, 0.7484], ["Cr", "1a", 0.5052, 0.4047, 0.2488], ["Cr", "1a", 0.6487, 0.306, 0.9946], ["Cr", "1a", 0.6519, 0.3097, 0.6469], ["Cr", "1a", 0.6599, 0.6564, 0.6561], ["Cr", "1a", 0.6671, 0.6512, 0.0036], ["Cr", "1a", 0.7574, 0.2629, 0.3798], ["Cr", "1a", 0.7689, 0.0382, 0.6117], ["Cr", "1a", 0.7717, 0.8056, 0.3866], ["Cr", "1a", 0.7774, 0.0433, 0.1628], ["Cr", "1a", 0.992, 0.3246, 0.9937], ["Cr", "1a", 0.9982, 0.6531, 0.3426], ["Cr", "1a", 0.9982, 0.6632, 0.9843], ["C", "1a", 0.0093, 0.3891, 0.2804], ["C", "1a", 0.452, 0.3688, 0.7248], ["C", "1a", 0.5414, 0.9288, 0.2682], ["C", "1a", 0.9887, 0.9181, 0.7183], ["C", "1a", 0.9994, 0.3767, 0.72], ["C", "1a", 0.9991, 0.9286, 0.2733]], "relaxed_in": "HSEsol", "starting_structure": "a measured one from the Crystallography Open Database", "before_relaxation": {"space_group": "Fm-3m", "cell": {"a": 10.65}, "sites": [["Cr", "4a", 0, 0, 0], ["Cr", "8c", 0.25, 0.25, 0.25], ["Cr", "32f", 0.3809, 0.3809, 0.3809], ["Cr", "48h", 0, 0.1699, 0.1699], ["C", "24e", 0.2765, 0, 0]]}}, "measured": ["Measured at an unlisted temperature, in space group Fm-3m: a = 10.650 Å (Bowman et al., Acta Crystallographica B 28, 3102, 1972; COD 2107332). The relaxed volume is 10.6% larger. The relaxed crystal is less symmetric than the measured one: its cell's shape differs by strains of up to 0.3%, and its atoms are displaced by up to 0.14 Å."], "notes_on_the_results": {"notes": ["Relaxed Cr₂₃C₆: space group P1, 29 atoms in the primitive cell, 11.52 Å³ per atom, 6.30 g/cm³", "The crystal began in space group Fm-3m with 29 atoms in the primitive cell, and lost some of that symmetry.", "Neighbours: Cr1, Cr2, Cr7, Cr8, Cr9, Cr10, Cr13, Cr14, Cr15, Cr16, Cr21 and Cr22 have 2 C at 2.12 to 2.28 Å and 12 Cr at 2.42 to 3.14 Å. Cr3, Cr5, Cr18 and Cr20 have 3 C at 2.08 to 2.22 Å and 10 Cr at 2.51 to 2.84 Å. Cr4, Cr6, Cr17 and Cr19 have 3 C at 2.11 to 2.25 Å and 10 Cr at 2.50 to 2.81 Å. Cr11 has 16 Cr at 2.57 to 3.07 Å. Cr12 has 16 Cr (4 at 2.50 to 2.59 and 12 at 2.96 to 3.14 Å). Cr23 has 12 Cr at 2.57 to 2.80 Å and 1 C at 2.87 Å [4 more C at 3.00 to 3.05 Å]. C1, C2, C3, C5 and C6 have 8 Cr at 2.08 to 2.28 Å [CCr₈ square antiprism]. C4 has 9 Cr (8 at 2.11 to 2.27 and 1 at 2.87 Å).", "Formation energy: 0.157 eV per atom, from antiferromagnetic bcc Cr (space group Im-3m) and graphite (space group P6_3/mmc).", "Magnetism: undecided, since most of the net moment is that of Cr spins, alone or in chains or layers, on which the other spins' couplings largely cancel, and no order was obtained that differs only in that these alternate. The results here are for the one that ends lowest, which is ferrimagnetic, with a net moment of 4.07 μB per formula unit (μ₀M = 0.142 T). That doubt is from r²SCAN's search. Spins are opposed in all of the Cr2–Cr22 pairs at 2.42 Å and in all of the Cr10–Cr13 pairs at 2.43 Å. The moments within atomic spheres, whose radii are about 0.4 of each atom's shortest bond and so grow with it, are Cr23 3.50, Cr12 3.26, Cr11 −3.34, Cr17 −2.48, Cr5 2.48, Cr3 2.46, Cr19 −2.53, Cr4 −2.66, Cr20 2.63, Cr18 2.61, Cr6 −2.62, Cr21 −2.76, Cr1 2.82, Cr14 2.65, Cr7 −2.57, Cr2 −2.63, Cr22 2.66, Cr8 2.82, Cr16 −2.75, Cr10 −2.61, Cr13 2.64, Cr9 2.63, Cr15 −2.59, C1 −0.13, C4 0.11 μB. This order is the lowest that a search in r²SCAN found from 94 collinear starts.", "The d or f electrons can settle in several states. Started with a U on them, they end 8 meV per atom lower than from the usual start, before HSEsol moves any atom, and that state is given. The U itself isn't in the result. In a metal so small a difference may come from the coarse k-mesh, so the other state may be the lower. In a magnetic alloy or element, HSEsol has several states of the d orbitals, and one of lower symmetry may lie below this one. In our tests in HSE06 one did in four of eight such metals, by 0.04 to 0.21 eV per atom.", "r²SCAN had relaxed the crystal to 10.61 Å³ per atom.", "Band gap (HSEsol): none, as the valence and conduction bands overlap, by at least 0.04 eV."], "on_the_method": {"caveats": ["The U itself isn't in the result. In a metal so small a difference may come from the coarse k-mesh, so the other state may be the lower. In a magnetic alloy or element, HSEsol has several states of the d orbitals, and one of lower symmetry may lie below this one. In our tests in HSE06 one did in four of eight such metals, by 0.04 to 0.21 eV per atom."]}}, "run_times": {"this_calculation": ["The learned potential PET-OMat, first guess at the structure, which DFT may not use (29 atoms): 7 s on 4 vCPUs (Intel Xeon).", "r²SCAN single point, 4 runs (29 atoms, spin-polarised): from 33 s (3×3×3 k-mesh) to 87 s (5×5×5 k-mesh, light settings) on 4 vCPUs (AMD EPYC), summing to 4.1 min.", "r²SCAN single point, 68 runs (spin-polarised, light settings): from 14 s (29 atoms, 5×5×5 k-mesh) to 20 min (58 atoms, 64 k-points) on 16 vCPUs, summing to 3.9 h.", "r²SCAN single point, 11 runs (29 atoms, 5×5×5 k-mesh, spin-polarised, light settings): 3.3 to 10 min each on 32 vCPUs, summing to 62 min.", "r²SCAN relaxation, 3 runs (29 atoms, 5×5×5 k-mesh, spin-polarised): from 21 s (5 steps) to 9.0 min (12 steps) on 16 vCPUs (AMD EPYC), summing to 9.8 min.", "r²SCAN single point, 5 runs (29 atoms, light settings): from 15 s (5×5×5 k-mesh) to 41 s (5×5×5 k-mesh, spin-polarised) on 4 vCPUs (AMD EPYC), summing to 2.1 min.", "r²SCAN single point, 16 runs (29 atoms, spin-polarised): from 11 s (5×5×5 k-mesh, light settings) to 6.0 min (7×7×7 k-mesh) on 16 vCPUs, summing to 24 min.", "r²SCAN single point, with its SCF unconverged, 8 runs (spin-polarised, light settings): from 5.0 min to 17 min (both of those: 29 atoms, 5×5×5 k-mesh) on 16 vCPUs, summing to 76 min.", "r²SCAN relaxation (29 atoms, 5×5×5 k-mesh, spin-polarised, 15 steps): 54 min on 16 vCPUs (AMD EPYC).", "HSEsol single point, 3 runs (29 atoms, spin-polarised): from 9.7 min to 50 min (both of those: 3×3×3 k-mesh) on 32 vCPUs, summing to 73 min.", "HSEsol relaxation (29 atoms, 3×3×3 k-mesh, spin-polarised, 7 steps): 71 min on 32 vCPUs (AMD EPYC).", "r²SCAN single point with band energies, 4 runs (29 atoms, 7×7×7 k-mesh, spin-polarised): from 4.5 min (bands at 15 k-points) to 6.2 min (bands at 210 k-points) on 16 vCPUs, summing to 22 min.", "HSEsol single point with band energies (29 atoms, 60 k-points, bands at 11 k-points, spin-polarised): 26 min on 32 vCPUs (AMD EPYC).", "Together these used 237 vCPU-hours."]}}